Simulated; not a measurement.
{"formula": "ZnGaAlTe4", "space_group": "I-4", "property": "large polarons", "method": {"name": "r²SCAN+rVV10, by Fröhlich's model and Feynman's solution of it, from the band masses, the Born charges and the vibrations at Γ, with the response to a field in r²SCAN", "program": "dft", "known_error": "In our tests on six simple semiconductors and halides, the electrons' coupling lay within 20% of the value that follows from measurements in five (listed by Devreese, arXiv:cond-mat/0004497) and was half of it in CuCl (whose measured phonon we took from memory), and holes, edges of d or f bands and compounds of Pb, Bi or Po weren't tested."}, "notes": ["Spin–orbit coupling is left out. Where an edge is made of the levels of Te, other than s levels, it can change that carrier's mass severalfold, and the other values change with the mass.", "Masses are in electron masses, at the polar phonons' energy from each band edge, and α is the Fröhlich coupling. The model leaves out short-range forces, which can trap a carrier whatever its α.", "Here k is in the reciprocal vectors of the cell that is given.", "The remaining notes are on the crystal's structure and ground state.", "The gap in r²SCAN+rVV10 is typically 20 to 30% too narrow, by our tests.", "With spin–orbit coupling a gap in r²SCAN+rVV10 is usually too narrow, so it needn't be nearer the real one than the gap without."], "caution": "Some of these results are doubtful; see the notes after them.", "values": {"electron_frohlich_coupling": 0.394, "electron_polaron_binding_meV": 11, "electron_polaron_mass_m_e": 0.42, "hole_frohlich_coupling": 0.532, "hole_polaron_binding_meV": 15, "hole_polaron_mass_m_e": 0.65, "mean_longitudinal_polar_phonon_meV": 27}, "structure": {"cell": {"a": 5.985, "c": 11.837}, "sites": [["Zn", "2a", 0, 0, 0], ["Ga", "2c", 0, 0.5, 0.25], ["Al", "2b", 0, 0, 0.5], ["Te", "8g", 0.2341, 0.263, 0.6328]], "relaxed_in": "r²SCAN+rVV10", "starting_structure": "a calculated one from the Open Quantum Materials Database"}, "ground_state": {"method": "r²SCAN+rVV10", "program": "dft", "energy_above_hull_meV_per_atom": 1, "magnetic_order": "none"}, "notes_on_the_results": {"notes": ["ε∞ is 8.15 and ε₀ is 10.6, and 1/ε∞ − 1/ε₀, as a mean over directions, is 0.0280. The longitudinal polar modes that screen most lie between 21 and 41 meV.", "Electrons, at the zone-boundary point k = (0, 0, 1): the conductivity mass is 0.39, and α uses ⟨√m⟩² = 0.38. Summed over the polar modes, α is 0.39, and with a mean phonon of 27 meV the length √(ħ/2mω) is 19.2 Å. The polaron is bound by 10.7 meV, and its mass is 0.42.", "Holes, at Γ: the conductivity mass is 0.59, and α uses ⟨√m⟩² = 0.69, over 3 bands. Summed over the polar modes, α is 0.53, and with a mean phonon of 27 meV the length √(ħ/2mω) is 14.2 Å. The polaron is bound by 14.6 meV, and its mass is 0.65. By direction and band, the masses run from about 0.15 to 4.7 or more, so one mass stands for them only roughly.", "Each band within 0.12 eV of an edge is calculated out to 0.4 Å⁻¹ from it, and interpolated smoothly between the calculated directions. The conductivity mass is from the carriers' mean squared speed in those bands, by Boltzmann's weights. Their kT is set to two fifths of the phonons' energy, so that a parabolic band's current would be carried at that energy.", "For the coupling and the range of masses, a band is taken as a parabola in each direction, which understates α and the polaron's mass where it flattens further out. Where it doesn't reach the phonons' energy, the parabola is fitted where it comes nearest to that, and is rough. In the coupling, a split-off band counts by its Boltzmann factor at 300 K, or is left out if it's over 0.04 eV away and flat in some direction. A polaron's mass is the conductivity mass times the factor that Feynman's whole solution gives for the ellipsoid that best fits its band.", "With so narrow a calculated gap, ε∞ and a light band's mass can be far off, and the polarons' values with them."]}, "run_times": {"this_property": ["r²SCAN+rVV10 finite-difference Γ-point phonons with their ground state (7 atoms, 75 k-points): 46 s on 16 vCPUs (Intel Xeon).", "r²SCAN DFPT permittivity and Born charges with their ground state (7 atoms, 75 k-points, 7×7×7 k-mesh for the density and further k-points of its own for the field's response): 31 s on 16 vCPUs (AMD EPYC).", "r²SCAN+rVV10 single point with band energies, 2 runs (7 atoms, 4×4×4 k-mesh, bands at 49 k-points): 18 to 19 s each on 4 vCPUs (AMD EPYC).", "r²SCAN+rVV10 single point with band energies (7 atoms, 4×4×4 k-mesh, bands at 169 k-points): 53 s on 4 vCPUs (Intel Xeon).", "Together these used 27 vCPU-minutes."]}}